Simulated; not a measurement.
{"material": "In₀.₃₁₂₅Al₀.₆₈₇₅N/Al₀.₅Ga₀.₅N on GaN(0001)", "family": "junctions of wurtzite nitrides and oxides", "design": {"substrate": "GaN", "face": "0001", "first": "In0.3125Al0.6875N", "second": "Al0.5Ga0.5N"}, "junction": "In₀.₃₁₂₅Al₀.₆₈₇₅N/Al₀.₅Ga₀.₅N on GaN(0001)", "substrate": "GaN", "face": "0001", "method": "VASP 6.6.1, with our DFT code for larger cells. Each layer is strained to the substrate's lattice and relaxed in r²SCAN+rVV10. Its band edges are HSE06's, plus the shift that spin–orbit coupling gives the valence edge in r²SCAN. A superlattice of the two, relaxed in r²SCAN, lines them up. An alloy's conduction edge is the centre of its lowest unfolded valley. For the first layer, our DFT code then relaxed the small cell and several random ones of 256 atoms in r²SCAN+rVV10, under the same strain, and calculated their levels in HSE06. The random cells' mean edges take the place of the small cell's. They are lined up with that cell by the mean potential at their atoms. The two programs' energies are matched at the small cell's highest filled and lowest empty levels, and our DFT code's unfolded weights are scaled to match VASP's in the small cell. The superlattice, the spin–orbit shift and the structures that are shown are the small cell's.", "check_against_measurements": {"summary": "Against ten measured wurtzite junctions, all with GaN or ZnO as one side, changes in the barrier for holes were worse than predicting none. That comes from ScAlN on GaN, which missed a second-hand value (Jin et al., 2020, as quoted by Lonergan et al., 2026) by 0.79 eV. Our DFT code gives the same barrier within 0.01, and the cause is unchecked. Scandium was left out of these rules after that was seen. The other nine missed by 0.07 on average, where their measured barriers average only 0.11 and none is over 0.25, so they miss the bar too. Of four barriers for electrons, two came out at about half the measured value, and one at over twice it. Larger barriers are unchecked, and the gaps weren't scored.", "properties": {"barrier for electrons": {"bar": "missed, with only four measured junctions against the six needed, which were 0.18 eV off on barriers that average 0.33", "least_change_taken_as_resolved": "0.35 eV"}, "barrier for holes": {"bar": "missed, with an error in a change of 0.25 eV, or 0.09 without one junction with scandium, where predicting no change has 0.17 and the bar is half of that", "least_change_taken_as_resolved": "0.35 eV"}}, "failed": {"barrier for holes, counting one junction with scandium, which was then left out of the family": "an error in a change of 0.25 eV, against a bar of 0.09 and 0.17 for predicting no change"}}, "limits": "The atoms are at rest and the interfaces abrupt. Each layer is taken as coherent and uniform, whether or not it could be grown so. This method's gaps are mostly too small, by up to about 0.3 eV in cubic III–V compounds, 0.5 in cubic II–VI ones and 0.9 in ZnO, so it can close a narrow gap that is really open. On this polar face the layers' polarisation gives them fields. The barriers are the steps at the interfaces, without those. In the first layer, the small cell lines indium up in a chain, which tends to lift and split its top valence levels. That is why the edges are from larger cells. The splitting and the structures that are shown, the superlattice's too, have the chain, and aren't the random alloy's. The random cells' standard errors are only from the scatter between them, and their edges aren't known to have converged with their size. In the first layer, the highest level of some random cells is a tail state with little of Γ's weight, and their band itself lies lower. The alloy of the second layer has only its small cell. An alloy's small cell can split its top valence bands without any strain, which lifts its valence edge. The small cell also mixes the valleys, so the conduction edge can lie 0.3 eV or more above the cell's lowest level, and is then uncertain by about 0.1. The line-up is the mean over two cuts of the alloy's cell, of which the first is shown. The check against measurements was made without the larger cells, so it doesn't test that step.", "definition": "A barrier is the step in energy that a carrier meets in passing from the first layer into the second, as the mean of the superlattice's two interfaces. For electrons it is the second layer's conduction edge less the first's, and for holes the first layer's valence edge less the second's.", "barriers_eV": {"HSE06": {"electrons": 0.792, "holes": 0.127}, "HSE06 with spin–orbit coupling": {"electrons": 0.792, "holes": 0.125}}, "alignment_as_calculated": "of type I, with both carriers in the first layer, though its smaller barrier is near enough to zero for the method's error to change the type", "fields_along_0001_in_the_superlattices_layers_MV_per_cm": [-3.1, 3.3], "first_layer": {"material": "In0.3125Al0.6875N", "cell": "one special quasirandom structure of 32 atoms, and 12 random cells of 256 for its edges", "unstrained_a_by_Vegards_law_A": 3.24, "mean_strain_in_plane_percent": -1.79, "strain_along_growth_axis_percent": 1.56, "mean_tensile_stress_in_plane_GPa": -6.6, "mean_bond_lengths_A": {"Al–N": 1.904, "In–N": 2.098}, "band_gap_eV": {"HSE06": 3.202, "HSE06 with spin–orbit coupling": 3.204}, "standard_errors_of_the_random_cells_mean_eV": {"valence_edge": 0.03, "conduction_edge": 0.014, "gap": 0.041}, "small_cells_HSE06_valleys_above_its_own_conduction_edge_eV": {"Γ": [0.0], "U": [1.99, 1.97, 1.98], "K": [2.48], "M": [2.93, 2.83, 2.87]}, "small_cells_r2SCAN_splitting_of_top_two_valence_bands_by_strain_and_its_low_symmetry_eV": 0.048, "small_cells_own_highest_level_above_the_valence_edge_eV": 0.285, "structure_before_relaxing": {"cell_A": [[6.364, 0.0, 0.0], [-3.182, 5.511, 0.0], [0.0, 0.0, 10.517]], "symbols": ["In", "N", "Al", "N", "In", "N", "Al", "N", "In", "N", "Al", "N", "Al", "N", "Al", "N", "Al", "N", "In", "N", "Al", "N", "Al", "N", "In", "N", "Al", "N", "Al", "N", "Al", "N"], "positions_A": [[0.0, 1.837, 1.315], [0.0, 1.837, 3.287], [1.591, 0.919, 3.944], [1.591, 0.919, 0.657], [0.0, 1.837, 6.573], [0.0, 1.837, 8.545], [1.591, 0.919, 9.203], [1.591, 0.919, 5.916], [-1.591, 4.593, 1.315], [-1.591, 4.593, 3.287], [0.0, 3.674, 3.944], [0.0, 3.674, 0.657], [-1.591, 4.593, 6.573], [-1.591, 4.593, 8.545], [0.0, 3.674, 9.203], [0.0, 3.674, 5.916], [3.182, 1.837, 1.315], [3.182, 1.837, 3.287], [4.773, 0.919, 3.944], [4.773, 0.919, 0.657], [3.182, 1.837, 6.573], [3.182, 1.837, 8.545], [4.773, 0.919, 9.203], [4.773, 0.919, 5.916], [1.591, 4.593, 1.315], [1.591, 4.593, 3.287], [3.182, 3.674, 3.944], [3.182, 3.674, 0.657], [1.591, 4.593, 6.573], [1.591, 4.593, 8.545], [3.182, 3.674, 9.203], [3.182, 3.674, 5.916]]}, "structure_after_relaxing": {"cell_A": [[6.364, 0.0, 0.0], [-3.182, 5.511, 0.0], [0.0, 0.0, 10.566]], "symbols": ["In", "N", "Al", "N", "In", "N", "Al", "N", "In", "N", "Al", "N", "Al", "N", "Al", "N", "Al", "N", "In", "N", "Al", "N", "Al", "N", "In", "N", "Al", "N", "Al", "N", "Al", "N"], "positions_A": [[0.009, 1.85, 1.301], [0.125, 1.922, 3.47], [1.629, 0.939, 4.003], [1.72, 0.966, 0.509], [0.05, 1.833, 6.659], [-0.001, 1.821, 8.774], [1.614, 0.907, 9.206], [1.754, 0.856, 5.891], [-1.614, 4.586, 1.371], [-1.599, 4.587, 3.526], [0.012, 3.693, 4.078], [-0.025, 3.708, 0.419], [-1.575, 4.604, 6.581], [-1.602, 4.602, 8.51], [-0.013, 3.692, 9.158], [0.016, 3.816, 5.956], [3.161, 1.853, 1.224], [3.048, 1.931, 3.179], [4.719, 0.939, 4.03], [4.633, 0.986, 0.528], [3.177, 1.831, 6.654], [3.162, 1.834, 8.541], [4.733, 0.914, 9.197], [4.655, 0.846, 6.135], [1.605, 4.571, 1.31], [1.595, 4.445, 3.44], [3.168, 3.646, 4.045], [3.195, 3.531, 0.451], [1.594, 4.579, 6.652], [1.594, 4.582, 8.562], [3.185, 3.658, 9.139], [3.186, 3.655, 5.988]]}}, "second_layer": {"material": "Al0.5Ga0.5N", "cell": "one special quasirandom structure of 32 atoms", "unstrained_a_by_Vegards_law_A": 3.142, "mean_strain_in_plane_percent": 1.27, "strain_along_growth_axis_percent": -0.5, "mean_tensile_stress_in_plane_GPa": 6.0, "mean_bond_lengths_A": {"Al–N": 1.906, "Ga–N": 1.957}, "band_gap_eV": {"HSE06": 4.12, "HSE06 with spin–orbit coupling": 4.121}, "HSE06_valleys_above_conduction_edge_eV": {"Γ": [0.0], "U": [1.61, 1.62, 1.62], "K": [2.23], "M": [2.25, 2.27, 2.3]}, "r2SCAN_splitting_of_top_two_valence_bands_by_strain_and_the_cells_low_symmetry_eV": 0.084, "structure_before_relaxing": {"cell_A": [[6.364, 0.0, 0.0], [-3.182, 5.511, 0.0], [0.0, 0.0, 10.075]], "symbols": ["Al", "N", "Al", "N", "Ga", "N", "Ga", "N", "Al", "N", "Al", "N", "Ga", "N", "Ga", "N", "Al", "N", "Ga", "N", "Al", "N", "Ga", "N", "Ga", "N", "Al", "N", "Ga", "N", "Al", "N"], "positions_A": [[0.0, 1.837, 1.259], [0.0, 1.837, 3.149], [1.591, 0.919, 3.778], [1.591, 0.919, 0.63], [0.0, 1.837, 6.297], [0.0, 1.837, 8.186], [1.591, 0.919, 8.816], [1.591, 0.919, 5.667], [-1.591, 4.593, 1.259], [-1.591, 4.593, 3.149], [0.0, 3.674, 3.778], [0.0, 3.674, 0.63], [-1.591, 4.593, 6.297], [-1.591, 4.593, 8.186], [0.0, 3.674, 8.816], [0.0, 3.674, 5.667], [3.182, 1.837, 1.259], [3.182, 1.837, 3.149], [4.773, 0.919, 3.778], [4.773, 0.919, 0.63], [3.182, 1.837, 6.297], [3.182, 1.837, 8.186], [4.773, 0.919, 8.816], [4.773, 0.919, 5.667], [1.591, 4.593, 1.259], [1.591, 4.593, 3.149], [3.182, 3.674, 3.778], [3.182, 3.674, 0.63], [1.591, 4.593, 6.297], [1.591, 4.593, 8.186], [3.182, 3.674, 8.816], [3.182, 3.674, 5.667]]}, "structure_after_relaxing": {"cell_A": [[6.364, 0.0, 0.0], [-3.182, 5.511, 0.0], [0.0, 0.0, 10.101]], "symbols": ["Al", "N", "Al", "N", "Ga", "N", "Ga", "N", "Al", "N", "Al", "N", "Ga", "N", "Ga", "N", "Al", "N", "Ga", "N", "Al", "N", "Ga", "N", "Ga", "N", "Al", "N", "Ga", "N", "Al", "N"], "positions_A": [[0.003, 1.836, 1.266], [0.034, 1.854, 3.161], [1.595, 0.919, 3.743], [1.593, 0.917, 0.713], [0.009, 1.838, 6.275], [0.005, 1.837, 8.224], [1.597, 0.92, 8.846], [1.63, 0.937, 5.647], [-1.597, 4.591, 1.264], [-1.597, 4.592, 3.171], [-0.006, 3.673, 3.743], [-0.037, 3.654, 0.701], [-1.593, 4.594, 6.276], [-1.627, 4.577, 8.237], [-0.005, 3.676, 8.846], [-0.002, 3.676, 5.636], [3.18, 1.844, 1.257], [3.146, 1.862, 3.148], [4.768, 0.926, 3.761], [4.771, 0.96, 0.695], [3.174, 1.842, 6.285], [3.175, 1.879, 8.19], [4.765, 0.925, 8.831], [4.736, 0.938, 5.715], [1.6, 4.587, 1.256], [1.596, 4.553, 3.208], [3.188, 3.669, 3.759], [3.223, 3.651, 0.635], [1.595, 4.584, 6.285], [1.625, 4.571, 8.251], [3.185, 3.668, 8.833], [3.185, 3.631, 5.653]]}}, "superlattice_before_relaxing": {"cell_A": [[6.364, 0.0, 0.0], [-3.182, 5.511, 0.0], [0.0, 0.0, 31.0]], "symbols": ["In", "N", "Al", "N", "In", "N", "Al", "N", "In", "N", "Al", "N", "Al", "N", "Al", "N", "Al", "N", "In", "N", "Al", "N", "Al", "N", "In", "N", "Al", "N", "Al", "N", "Al", "N", "In", "N", "Al", "N", "In", "N", "Al", "N", "Al", "N", "In", "N", "In", "N", "Al", "N", "Al", "N", "Al", "N", "Ga", "N", "Ga", "N", "Al", "N", "Al", "N", "Ga", "N", "Ga", "N", "Al", "N", "Ga", "N", "Al", "N", "Ga", "N", "Ga", "N", "Al", "N", "Ga", "N", "Al", "N", "Al", "N", "Al", "N", "Al", "N", "Al", "N", "Al", "N", "Ga", "N", "Ga", "N", "Al", "N"], "positions_A": [[0.009, 1.85, 1.301], [0.125, 1.922, 3.47], [1.629, 0.939, 4.003], [1.72, 0.966, 0.509], [0.05, 1.833, 6.659], [-0.001, 1.821, 8.774], [1.614, 0.907, 9.206], [1.754, 0.856, 5.891], [-1.614, 4.586, 1.371], [-1.599, 4.587, 3.526], [0.012, 3.693, 4.078], [-0.025, 3.708, 0.419], [-1.575, 4.604, 6.581], [-1.602, 4.602, 8.51], [-0.013, 3.692, 9.158], [0.016, 3.816, 5.956], [3.161, 1.853, 1.224], [3.048, 1.931, 3.179], [4.719, 0.939, 4.03], [4.633, 0.986, 0.528], [3.177, 1.831, 6.654], [3.162, 1.834, 8.541], [4.733, 0.914, 9.197], [4.655, 0.846, 6.135], [1.605, 4.571, 1.31], [1.595, 4.445, 3.44], [3.168, 3.646, 4.045], [3.195, 3.531, 0.451], [1.594, 4.579, 6.652], [1.594, 4.582, 8.562], [3.185, 3.658, 9.139], [3.186, 3.655, 5.988], [0.009, 1.85, 11.867], [0.125, 1.922, 14.036], [1.629, 0.939, 14.569], [1.72, 0.966, 11.075], [-1.614, 4.586, 11.937], [-1.599, 4.587, 14.092], [0.012, 3.693, 14.644], [-0.025, 3.708, 10.985], [3.161, 1.853, 11.79], [3.048, 1.931, 13.745], [4.719, 0.939, 14.596], [4.633, 0.986, 11.094], [1.605, 4.571, 11.876], [1.595, 4.445, 14.006], [3.168, 3.646, 14.611], [3.195, 3.531, 11.017], [0.003, 1.836, 17.114], [0.034, 1.854, 19.01], [1.595, 0.919, 19.592], [1.593, 0.917, 16.561], [0.009, 1.838, 22.124], [0.005, 1.837, 24.073], [1.597, 0.92, 24.694], [1.63, 0.937, 21.496], [-1.597, 4.591, 17.113], [-1.597, 4.592, 19.02], [-0.006, 3.673, 19.592], [-0.037, 3.654, 16.55], [-1.593, 4.594, 22.125], [-1.627, 4.577, 24.085], [-0.005, 3.676, 24.694], [-0.002, 3.676, 21.485], [3.18, 1.844, 17.106], [3.146, 1.862, 18.997], [4.768, 0.926, 19.61], [4.771, 0.96, 16.544], [3.174, 1.842, 22.134], [3.175, 1.879, 24.039], [4.765, 0.925, 24.68], [4.736, 0.938, 21.564], [1.6, 4.587, 17.105], [1.596, 4.553, 19.057], [3.188, 3.669, 19.608], [3.223, 3.651, 16.483], [1.595, 4.584, 22.134], [1.625, 4.571, 24.1], [3.185, 3.668, 24.682], [3.185, 3.631, 21.502], [0.003, 1.836, 27.215], [0.034, 1.854, 29.111], [1.595, 0.919, 29.693], [1.593, 0.917, 26.662], [-1.597, 4.591, 27.213], [-1.597, 4.592, 29.121], [-0.006, 3.673, 29.693], [-0.037, 3.654, 26.651], [3.18, 1.844, 27.207], [3.146, 1.862, 29.098], [4.768, 0.926, 29.711], [4.771, 0.96, 26.645], [1.6, 4.587, 27.206], [1.596, 4.553, 29.157], [3.188, 3.669, 29.709], [3.223, 3.651, 26.584]]}, "superlattice_after_relaxing": {"cell_A": [[6.364, 0.0, 0.0], [-3.182, 5.511, 0.0], [0.0, 0.0, 31.0]], "symbols": ["In", "N", "Al", "N", "In", "N", "Al", "N", "In", "N", "Al", "N", "Al", "N", "Al", "N", "Al", "N", "In", "N", "Al", "N", "Al", "N", "In", "N", "Al", "N", "Al", "N", "Al", "N", "In", "N", "Al", "N", "In", "N", "Al", "N", "Al", "N", "In", "N", "In", "N", "Al", "N", "Al", "N", "Al", "N", "Ga", "N", "Ga", "N", "Al", "N", "Al", "N", "Ga", "N", "Ga", "N", "Al", "N", "Ga", "N", "Al", "N", "Ga", "N", "Ga", "N", "Al", "N", "Ga", "N", "Al", "N", "Al", "N", "Al", "N", "Al", "N", "Al", "N", "Al", "N", "Ga", "N", "Ga", "N", "Al", "N"], "positions_A": [[0.029, 1.848, 1.388], [0.122, 1.917, 3.543], [1.625, 0.929, 4.047], [1.715, 0.978, 0.536], [0.045, 1.832, 6.668], [-0.005, 1.82, 8.785], [1.613, 0.907, 9.203], [1.752, 0.851, 5.929], [-1.601, 4.591, 1.391], [-1.602, 4.583, 3.558], [0.005, 3.694, 4.116], [-0.024, 3.673, 0.454], [-1.581, 4.601, 6.602], [-1.608, 4.601, 8.525], [-0.016, 3.693, 9.155], [0.011, 3.818, 5.991], [3.151, 1.853, 1.283], [3.033, 1.925, 3.23], [4.708, 0.931, 4.054], [4.647, 0.997, 0.652], [3.175, 1.831, 6.671], [3.159, 1.837, 8.555], [4.728, 0.912, 9.195], [4.65, 0.844, 6.161], [1.595, 4.558, 1.345], [1.587, 4.437, 3.48], [3.162, 3.644, 4.073], [3.198, 3.526, 0.531], [1.592, 4.578, 6.668], [1.593, 4.581, 8.576], [3.181, 3.658, 9.149], [3.183, 3.653, 6.013], [0.006, 1.848, 11.822], [0.123, 1.923, 13.975], [1.605, 0.956, 14.559], [1.724, 0.966, 11.066], [-1.611, 4.594, 11.929], [-1.593, 4.601, 14.088], [0.003, 3.669, 14.617], [-0.027, 3.716, 10.98], [3.157, 1.852, 11.783], [3.04, 1.927, 13.739], [4.731, 0.956, 14.568], [4.623, 0.983, 11.091], [1.598, 4.574, 11.874], [1.584, 4.452, 14.013], [3.171, 3.649, 14.565], [3.192, 3.535, 11.03], [0.029, 1.845, 17.128], [0.054, 1.862, 19.011], [1.598, 0.918, 19.605], [1.611, 0.931, 16.483], [0.01, 1.841, 22.113], [0.007, 1.841, 24.05], [1.6, 0.923, 24.67], [1.632, 0.935, 21.492], [-1.589, 4.596, 17.077], [-1.593, 4.599, 18.99], [-0.004, 3.677, 19.593], [-0.03, 3.65, 16.505], [-1.59, 4.594, 22.124], [-1.623, 4.576, 24.069], [-0.001, 3.676, 24.682], [-0.002, 3.68, 21.473], [3.17, 1.844, 17.145], [3.137, 1.868, 19.014], [4.776, 0.929, 19.595], [4.775, 0.962, 16.687], [3.179, 1.844, 22.118], [3.179, 1.881, 24.013], [4.768, 0.926, 24.657], [4.74, 0.94, 21.543], [1.603, 4.566, 17.125], [1.6, 4.546, 19.061], [3.194, 3.674, 19.61], [3.225, 3.63, 16.467], [1.597, 4.586, 22.122], [1.626, 4.571, 24.076], [3.187, 3.668, 24.66], [3.192, 3.635, 21.491], [0.003, 1.83, 27.19], [0.031, 1.842, 29.075], [1.605, 0.922, 29.656], [1.593, 0.918, 26.624], [-1.601, 4.594, 27.182], [-1.606, 4.598, 29.073], [-0.013, 3.672, 29.624], [-0.035, 3.654, 26.63], [3.181, 1.842, 27.166], [3.148, 1.857, 29.039], [4.755, 0.937, 29.699], [4.774, 0.961, 26.607], [1.606, 4.594, 27.185], [1.603, 4.562, 29.129], [3.193, 3.654, 29.665], [3.222, 3.651, 26.55]]}, "run_times": ["r²SCAN+rVV10 relaxation of the 32-atom cell in our DFT code (32 atoms): 37 s on 16 vCPUs (Intel Xeon).", "HSE06 levels of the 32-atom cell in our DFT code (32 atoms): 17 s on 16 vCPUs (AMD EPYC).", "r²SCAN+rVV10 relaxation of a random cell of 256 atoms in our DFT code, 12 runs (256 atoms): 102 to 631 s each on 32 vCPUs (AMD EPYC, Intel Xeon).", "HSE06 levels of a random cell of 256 atoms in our DFT code, 6 runs (256 atoms): 110 to 306 s each on 32 vCPUs (AMD EPYC, Intel Xeon).", "HSE06 levels of a random cell of 256 atoms in our DFT code, 6 runs (256 atoms): 15 to 17 s each on one H100."]}